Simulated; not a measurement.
{"formula": "K2SO4", "space_group": "Pnma", "property": "the electronic and static permittivities, Born charges and optical vibrations at Γ", "method": {"name": "the dielectric response, starting from the crystal as relaxed in r²SCANh", "program": "our DFT code", "run_in": "r²SCANh", "as_run": ["Our DFT code calculated the response to a field and the vibrations at Γ by perturbation theory in r²SCANh, for the relaxed crystal. The force constants come from a coarser k-mesh than usual, and are corrected by the change that r²SCAN shows between the two."], "by_quantity": ["birefringence: r²SCANh, of the electrons alone, at long wavelengths; in size", "refractive index: r²SCANh, of the electrons alone, at long wavelengths"], "in_general": "Perturbation theory gives the electronic permittivity and, except in most magnets, the Born charges. Where it can't take the ground state's functional, another stands in. Harmonic vibrations give the ions' part. Against measurements, r²SCAN's electronic permittivity was typically 5% off (HSE06's 2%), at worst 31% high or 66% low, and the top frequency 3%. Across 120 crystals, r²SCAN's static permittivity was typically 4% off below 20, and 21% above. Our DFT code gives the electrons' response and force constants. A repeat uses VASP. Our own scripts take slopes where runs give only forces or Berry phases, impose symmetry and sum rules, find the modes, and apply Gonze and Lee's formulas."}, "notes": ["Our DFT code calculated the response to a field and the vibrations at Γ by perturbation theory in r²SCANh, for the relaxed crystal. The force constants come from a coarser k-mesh than usual, and are corrected by the change that r²SCAN shows between the two."], "values": {"electronic_permittivity": 2.24, "static_permittivity": 6.2, "refractive_index": 1.497, "birefringence": 0.006, "lowest_optical_vibration_at_Γ_in_cm⁻¹": 45, "highest_vibration_at_Γ_without_the_longitudinal_shift_in_cm⁻¹": 1186, "highest_vibration_at_Γ_with_the_longitudinal_shift_in_cm⁻¹": 1212}, "structure": {"cell": {"a": 7.445, "b": 5.733, "c": 10.022}, "sites": [["K", "4c", 0.0113, 0.25, 0.2018], ["K", "4c", 0.3291, 0.25, 0.9107], ["S", "4c", 0.2674, 0.25, 0.5799], ["O", "4c", 0.2015, 0.25, 0.4403], ["O", "4c", 0.4649, 0.25, 0.5832], ["O", "8d", 0.1981, 0.0395, 0.648]], "relaxed_in": "r²SCANh", "starting_structure": "a measured one from the Crystallography Open Database"}, "notes_on_the_results": {"notes": ["Electronic permittivity ε∞, with the ions held: 2.25 along a, 2.24 along b and 2.23 along c, with a mean of 2.24. Well below the gap and above the vibrations, the mean gives a refractive index of 1.497, and the birefringence is 0.006.", "Born charges in e, as means over directions: K1 +1.23, K2 +1.19, S +3.27, O1 −1.43 (principal values −2.17, −1.07 and −1.06), O2 −1.39 (principal values −2.19, −1.01 and −0.99), O3 −1.43 (principal values −2.19, −1.07 and −1.04).", "Static permittivity, with the ions free and the cell held: 5.35 along a, 6.89 along b and 6.24 along c, with a mean of 6.16. Of the 3.92 that the ions add to the mean, 0.63 comes from the vibration at 151 cm⁻¹ (kinetic energy 50% K and 43% O), 0.53 from that at 84 cm⁻¹ (85% O and 13% K) and 0.43 from that at 113 cm⁻¹ (51% K and 45% O). The polar vibrations' mean frequency, weighted by what each adds and taken over inverse squares, is 132 cm⁻¹.", "Optical vibrations at Γ, without the longitudinal shift, run from 45 to 1186 cm⁻¹, and number 81. The lowest one's kinetic energy is 65% O, 24% K and 12% S, and the highest one's 54% O and 46% S. With the field that a long polar wave brings, the highest frequency in any direction is 1212 cm⁻¹."]}, "run_times": {"this_calculation": ["Our DFT code, r²SCANh DFPT Γ-point phonons with their ground state (28 atoms, 12 k-points): 18 min on 32 vCPUs (AMD EPYC).", "Our DFT code, r²SCAN DFPT Γ-point phonons with their ground state, 2 runs (28 atoms): 2.7 min (12 k-points) and 3.9 min (24 k-points) on 16 vCPUs (AMD EPYC).", "Our DFT code, r²SCANh single point (28 atoms, 8 k-points): 31 s on 16 vCPUs (AMD EPYC).", "Our DFT code, r²SCANh DFPT permittivity and Born charges with their ground state (28 atoms, 8 k-points): 5.5 min on 16 vCPUs (AMD EPYC).", "Together these used 13 vCPU-hours."]}}